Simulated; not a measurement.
{"formula": "AgCuCdSiTe4", "space_group": "I-4", "property": "point defect", "of": {"defect": "Sr on Ag's site"}, "method": {"name": "HSE06 supercell at one k-point, with the atoms held where r²SCAN+rVV10 left them after a search in PBEsol, and corrected for its size", "program": "VASP 6.6.1, with our DFT code for the band gap and the permittivities, and pydefect 0.10.1 for the correction", "known_error": "Twenty donors' levels were 0.13 eV from measured ones on average, but the eight deeper than 0.1 eV were 0.3 off and the worst 1.2."}, "notes": ["Charges from +1 to −1 were calculated, in a supercell of 48 atoms whose images lie 11.5 Å apart. There, at one mean-value k-point, away from Γ, VASP relaxed nine defect structures with PBEsol, and then, with r²SCAN+rVV10, the best at each charge that the defect held. A relaxation stops, often at its first step in the second functional, once it is predicted to gain under 4 meV more in the first or 8 meV in the second, and that gain is counted. One that runs out of steps may have up to 50 meV left. The size correction (after Kumagai and Oba) uses a static permittivity of 11.9 to 12.7 by axis.", "Only the nearest neighbours are listed, so longer bonds may be left out.", "A shallow level's depth isn't the hybrid's own, since the model takes its mass and permittivity from the study in r²SCAN.", "The remaining notes are on the crystal's structure and ground state.", "r²SCAN+rVV10 puts Cu's and Ag's filled d levels too high, so such a compound's gap is typically 0.6 to 1.1 eV too narrow, and can close.", "With spin–orbit coupling a gap in r²SCAN+rVV10 is usually too narrow, so it needn't be nearer the real one than the gap without."], "caution": "Some of these results are doubtful; see the notes after them.", "structure": {"cell": {"a": 6.231, "c": 12.021}, "sites": [["Ag", "2a", 0, 0, 0], ["Cu", "2b", 0, 0, 0.5], ["Cd", "2c", 0, 0.5, 0.25], ["Si", "2d", 0, 0.5, 0.75], ["Te", "8g", 0.2151, 0.2581, 0.6214]], "relaxed_in": "r²SCAN+rVV10", "starting_structure": "a calculated one from the Open Quantum Materials Database"}, "values": {"host_band_gap_eV": 1.16, "stable_charges": [1, 0], "transition_levels": [{"charges": "+1/0", "above_valence_band_eV": 1.15, "below_conduction_band_eV": 0.01, "kind": "shallow donor"}]}, "ground_state": {"method": "r²SCAN+rVV10", "program": "our DFT code", "energy_above_hull_meV_per_atom": 12, "magnetic_order": "none"}, "notes_on_the_results": {"notes": ["VASP then ran HSE06 on two of the defect's structures and on the perfect cell, with the atoms held. Those are the states that were stable in r²SCAN or might become so, and the hybrid hasn't tested any other charge. The valence-band top is the perfect cell's highest level, moved by r²SCAN's step from its k-point to the true top, and the gap of 1.2 eV is HSE06's by our DFT code. These values leave out spin–orbit coupling, which narrows the ground state's gap by 0.18 eV.", "As the Fermi level rises through the gap, the defect's charge goes from +1 to 0. (+1/0) is shallow: no deeper state of its electron was found, and a hydrogen-like model with a calculated band mass of 0.12 free-electron masses binds it by roughly 0.01 eV. No negative state was found to be stable in the gap.", "Counting from the valence-band top, the study from r²SCAN+rVV10's energies, in the same gap, has (+1/0) shallow, about 0.01 eV from the conduction-band bottom by a hydrogen-like model.", "At a charge of +1, it has 4 Te at 3.05 to 3.59 Å, 1 Cu at 3.34 Å, 1 Si at 3.51 Å and 1 Cd at 3.58 Å, where Ag had 4 Te at 2.75 Å, and lies 1.3 Å off the site.", "At a charge of −1 the extra electrons spread widely from each of the search's usual starting structures that settled in PBEsol, whose conduction band lies too low. So four distorted starting structures were relaxed again at a k-point where that band lies 0.24 eV higher. The lowest structure that kept those electrons localised gave no such state back at the usual k-point, with its atoms held. A DX centre isn't ruled out."]}, "run_times": {"this_property": ["Our DFT code, r²SCAN single point, 2 runs (8 atoms): 13 s (36 k-points) and 16 s (200 k-points) on 4 vCPUs.", "Our DFT code, r²SCAN single point with band energies, 3 runs (8 atoms): from 21 s (5×5×5 k-mesh, bands at 3 k-points) to 62 s (5×5×5 k-mesh, bands at 87 k-points) on 4 vCPUs (Intel Xeon), summing to 1.8 min.", "Our DFT code, HSE06 single point with band energies (8 atoms, 75 k-points, bands at 1 k-point): 65 s on 16 vCPUs (AMD EPYC).", "Our DFT code, HSE06 single point (8 atoms, 75 k-points): 52 s on 16 vCPUs (AMD EPYC).", "Our DFT code, r²SCAN DFPT Γ-point phonons, permittivity and Born charges with their ground state (8 atoms, 200 k-points, further k-points of its own for the field's response): 1.9 min on 16 vCPUs (AMD EPYC).", "pydefect, finite-size charge corrections, 12 runs: 2 to 4 s each on 4 vCPUs, summing to 31 s.", "Its runs, timed or not, include those on the perfect crystal, and the semilocal search for the defect's structures."]}}